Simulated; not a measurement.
{"formula": "LaCu2Al2", "space_group": "I4/mmm", "property": "optical response and colour of a metal", "method": {"name": "r²SCAN", "program": "dft", "known_error": "In our tests on 21 metals, its reflectance near 633 nm missed the measured one by 4 percentage points in the median, but by 19 to 28 in copper, TiN and AuAl₂, and in an earlier test by 38 in VN."}, "notes": ["The spectrum is that of independent particles, without local fields or spin–orbit coupling. The free electrons' damping isn't calculated, but taken as 0.1 eV. The transitions between bands are smeared by 0.1 eV, and their lifetimes, which would smooth peaks and dips, are left out.", "A reflectance is a flat surface's at normal incidence, and the colour is that of its mirror reflection in daylight. They and ε are means over polarisations. The film is free-standing and has that mean ε, and the sunlight is AM1.5G. The sphere is far smaller than the wavelength, and a value for a range is a mean over photon energy. The dip is the lowest clear local minimum from 390 to 750 nm, and its place is only rough.", "r²SCAN puts the filled d bands of Cu too high, so any transitions from them begin too low, in a true metal by some tenths of an eV. r²SCAN misplaces the f levels of La, so the transitions from or to them are unreliable.", "The lowest plasmon is taken as the first energy at which ε₁ rises through zero with an ε₂ under 2, or under 5 if that zero is sharp. The strongest peak of energy loss can lie far higher. Over 8 eV ε₁ often grazes zero, so the plasmon can be many eV wide, and another zero could have counted. Its energy hasn't been tested against measurement."], "values": {"unscreened_plasma_energy_of_free_electrons_eV": 5.26, "least_unscreened_plasma_energy_over_polarisations_eV": 5.14, "polarisation_of_plasmon_and_onset": "none, as they are those of the mean ε", "lowest_plasmon_eV": 13.03, "interband_onset_eV": null, "reflectance_percent": {"450 nm": 52, "550 nm": 43, "633 nm": 54, "650 nm": 57}, "permittivity_at_633_nm": {"ε1": -3.6, "ε2": 8.9}, "dip_in_reflectance": {"wavelength_nm": 540, "reflectance_percent": 43}, "interband_ε2": {"0.5 eV": 61, "0.75 eV": 43, "1 eV": 25, "1.25 eV": 17, "1.5 eV": 14, "2 eV": 8.3, "3 eV": 8.6, "5 eV": 8.8}, "plasmonic_quality_−ε1/ε2_at_633_nm": 0.41, "colour_CIELAB": {"L*": 73, "a*": 8, "b*": -7, "C*": 10}, "sunlight_absorbed_by_an_opaque_piece_percent": 38, "daylight_through_a_10_nm_film_percent": 37, "width_of_hyperbolic_range_eV": 0.0, "absorption_of_a_small_sphere_in_water_um2_per_um3": {"400 to 700 nm": 23, "700 to 1350 nm": 6.2}, "mean_interband_ε2_from_800_to_2500_nm": 30}, "structure": {"cell": {"a": 4.396, "c": 9.81}, "sites": [["La", "2a", 0, 0, 0], ["Cu", "4d", 0, 0.5, 0.25], ["Al", "4e", 0, 0, 0.3652]], "relaxed_in": "r²SCAN", "starting_structure": "a calculated one from the Alexandria database"}, "ground_state": {"method": "r²SCAN", "program": "dft", "energy_above_hull_meV_per_atom": 66, "magnetic_order": "none"}, "notes_on_the_results": {"notes": ["The free electrons' plasma energy is 5.26 eV (5.1 across c and 5.5 along c). The mean ε₁ first rises through zero at 2.09 eV, but with an ε₂ of 9.2 that is too damped to count as a plasmon. The lowest zero that is sharp, or has little loss, is the plasmon at 13.03 eV.", "Up to 8 eV, the mean ε₂ of the transitions between bands has local peaks of 15 at 2.5 eV and 12 at 4.1 eV. It is already over 1 at 0.3 eV, the lowest energy that is looked at, so no onset is given. A clear window, in which it stays under 1 just above the plasmon, is looked for only where the plasmon lies under 5 eV.", "At 633 nm, by axis, ε is −1.6 + 10i across c and −7.7 + 5.9i along c. Depending on the polarisation, it reflects 46% across c and 68% along c, a contrast of 22 points.", "Between 0.5 and 5 eV, a small sphere of it in water absorbs with its most prominent peak at 3.24 eV, where its cross-section for each volume is 51 μm² per μm³ and ε is −2.5 + 6.0i for the polarisation that absorbs most. The sphere's plasmon needs ε₁ near −3.5 and a small ε₂.", "From 2.02 eV to 2.28 eV, ε₁ is negative for one polarisation and positive for another, and that is the widest of several such stretches. But to count as hyperbolic it has to be larger in size than ε₂ in both, and no such range is 0.05 eV wide. Within that stretch it comes nearest at 2.12 eV, where ε is 2.9 + 12i across c and −3.6 + 5.1i along c.", "The remaining notes are on the crystal's structure and ground state.", "Another structure of this formula, one from Alexandria in space group I4/mmm too but with its atoms arranged differently, lies 47 meV per atom below the crystal."]}, "run_times": {"this_property": ["r²SCAN single point with independent-particle optics (5 atoms, 600 k-points, 70 bands, k·p interpolation between the k-points): 76 s on 4 vCPUs (Intel Xeon)."]}}